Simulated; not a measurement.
{"formula": "Y3ONS2", "space_group": "C2/m", "property": "Bader charges", "method": {"name": "r²SCAN, with Bader's analysis of the density", "program": "our DFT code", "known_error": "In our tests on over 100 crystals, our DFT code's and VASP's mean charges of an element differed by 0.01 e in the median, and by about 0.3 e at most, in perchlorates, where our DFT code's match a calculation with all the electrons."}, "notes": ["Sites are numbered by element in the order of the structure's list, and are given only where an element's atoms differ by 0.05 e or more.", "A Bader charge is not an oxidation state: in a salt it's usually smaller, and in an alloy it also counts how the atoms share the space.", "Our own script averages the atoms' charges, and gives any maximum of the density on a bond between two like atoms of a non-metal or metalloid to those atoms.", "The remaining notes are on the crystal's structure and ground state.", "The gap in r²SCAN is typically 20 to 30% too narrow, by our tests."], "values": {"mean_charges_e": {"Y": 2.06, "O": -1.44, "N": -1.86, "S": -1.45}, "charges_of_unlike_sites_e": {"Y1": 2.1, "Y2": 2.0, "Y3": 2.09}, "mean_basin_volumes_Å3": {"Y": 14.1, "O": 14.2, "N": 18.8, "S": 30.2}}, "structure": {"cell": {"a": 15.134, "b": 3.825, "c": 9.522, "beta": 99.54}, "sites": [["Y", "4i", 0.0524, 0, 0.2625], ["Y", "4i", 0.1967, 0, 0.672], ["Y", "4i", 0.3895, 0, 0.0555], ["O", "4i", 0.4599, 0, 0.8613], ["N", "4i", 0.0951, 0, 0.8055], ["S", "4i", 0.2152, 0, 0.1519], ["S", "4i", 0.3648, 0, 0.5302]], "relaxed_in": "r²SCAN", "starting_structure": "a calculated one, made by putting other elements into a structure from the Materials Project or the Crystallography Open Database and relaxing it with the learned potential PET-OMat"}, "ground_state": {"method": "r²SCAN", "program": "our DFT code", "energy_above_hull_meV_per_atom": 7, "magnetic_order": "none"}, "run_times": {"this_property": ["Our DFT code, r²SCAN single point with Bader charges (14 atoms, 144 k-points): 28 s on 4 vCPUs (AMD EPYC)."]}}